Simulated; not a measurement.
{"formula": "RbAc2AgS4", "space_group": "Cmcm", "property": "electric field gradients and quadrupole couplings", "method": {"name": "r²SCAN+rVV10", "program": "dft", "known_error": "In our tests on 74 crystals, 83 quadrupole couplings of various elements lay typically 10% from the measured ones, and within 25% four times in five, though small ones can be far off."}, "notes": ["The gradients are for atoms at rest. Vzz is the tensor's principal value of largest size. A coupling is the size of eQVzz/h, for the isotope's tabulated quadrupole moment Q (Stone, IAEA, INDC(NDS)-0833, 2021). A site's number counts its element's sites in the structure's order.", "We haven't compared a gradient at Ac with measurement, so the known error doesn't cover it.", "The values leave out spin–orbit coupling.", "The remaining notes are on the crystal's structure and ground state.", "r²SCAN+rVV10 puts Cu's and Ag's filled d levels too high, so such a compound's gap is typically 0.6 to 1.1 eV too narrow, and can close."], "caution": "Some of these results are doubtful; see the notes after them.", "values": {"sites": {"Rb": {"Vzz_1e21_V_per_m2": 1.21, "asymmetry": 0.04, "Vzz_axis": "along c", "isotope": "87Rb", "quadrupole_coupling_size_MHz": 3.91, "highest_NQR_line_MHz": 1.95}, "Ag": {"Vzz_1e21_V_per_m2": -2.54, "asymmetry": 0.7}, "Ac": {"Vzz_1e21_V_per_m2": 6.66, "asymmetry": 0.22}, "S1": {"Vzz_1e21_V_per_m2": 0.85, "asymmetry": 0.75, "isotope": "33S", "quadrupole_coupling_size_MHz": 1.43, "highest_NQR_line_MHz": 0.779}, "S2": {"Vzz_1e21_V_per_m2": 6.17, "asymmetry": 0.85, "isotope": "33S", "quadrupole_coupling_size_MHz": 10.4, "highest_NQR_line_MHz": 5.77}, "S3": {"Vzz_1e21_V_per_m2": 4.15, "asymmetry": 0.23, "isotope": "33S", "quadrupole_coupling_size_MHz": 6.97, "highest_NQR_line_MHz": 3.51}}}, "structure": {"cell": {"a": 4.354, "b": 14.51, "c": 14.858}, "sites": [["Rb", "4c", 0, 0.1115, 0.25], ["Ag", "4c", 0, 0.8397, 0.25], ["Ac", "8f", 0, 0.3672, 0.0633], ["S", "4a", 0, 0, 0], ["S", "4c", 0, 0.4364, 0.25], ["S", "8f", 0, 0.2635, 0.6097]], "relaxed_in": "r²SCAN+rVV10", "starting_structure": "a calculated one from the Alexandria database"}, "ground_state": {"method": "r²SCAN+rVV10", "program": "dft", "energy_above_hull_meV_per_atom": 19, "magnetic_order": "none"}, "notes_on_the_results": {"notes": ["Where the asymmetry is near 1, Vzz's sign and axis say little."]}, "run_times": {"this_property": ["r²SCAN+rVV10 single point with electric field gradients (16 atoms, 80 k-points): 60 s on 4 vCPUs (Intel Xeon)."]}}